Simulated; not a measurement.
{"step": "Cu(C2H5)* + H* → Cu* + C2H6*", "face": "Cu(111)", "about": "Part of a network of reactions for the thermal atomic layer deposition of Cu on itself. The slab was cut from the crystal at rev-vdW-DF2's lattice (a = 3.608 Å), and is 6.2 Å thick, with its lowest 50% of atoms held. In rev-vdW-DF2's tests of this slab with Cl, CO and an adatom, a finer k-mesh than the energies' moved an energy of adsorption by up to 0.02 eV (1.4%), a wider cell (where the site was the same) by 0.03 eV (2.2%), and more held layers by 0.04 eV (3.0%), where the percentages are of those energies' mean size.", "method": "Plane-wave PAW DFT in our DFT code. rev-vdW-DF2 made the structures and vibrations, from starts that learned potentials proposed, and r²SCAN+rVV10, optB88-vdW and RPBE are single points on those structures. optB88-vdW is close kin to rev-vdW-DF2, so their agreement shows little, and RPBE has no dispersion, so it binds large fragments too weakly. A star marks what is adsorbed. Each fragment is alone in its cell on a clean face, where a film that grows is crowded and rough. Energies are electronic, with no zero-point energy unless they say so. The slab is Cu64, with its lowest 32 atoms held, in a cell of 0.90 nm² by 25 Å, with a dipole correction. Its k-mesh is 2×2 shifted for structures and 4×4 shifted for energies, which are extrapolated from a Gaussian smearing of 0.2 eV. Each energy had a search for lower electronic states. rev-vdW-DF2's also tested for a magnet, and the other methods have spin only where it found one. Wavenumbers are with the slab held still, so by the reduced mass the stretch of a bond to one of its atoms is too low, by up to about half where that atom is much the lighter. Reactants and products are each at their lowest found, and apart, from runs that aren't among those timed here. Atoms count as bonded within 1.22 times the sum of their covalent radii plus 0.1 Å, and hollows of different stacking aren't told apart.", "search": "The learned potential PET-MAD began 36 scans and 80 guesses with the bonds half made, and refined the lowest, which it also tried at 24 other places. Another learned potential climbed from 32 copies of the lowest tops. DFT tried 1 of the lowest paths, and a lower one may exist. Moves between sites and conformers are taken to be faster than the step. One calculator jumped between all these structures, which is the likely cause of any warning on its trajectory's energy.", "known_errors": ["Against 15 barriers of small molecules on Ru, Rh, Ir and NiAl, derived from measurements (three are those of functionals that match molecular beams, one of them RPBE), the mean absolute error was 0.41 eV (46% of the mean size) in rev-vdW-DF2, 0.50 (55%) in r²SCAN+rVV10, 0.35 (39%) in optB88-vdW and 0.16 (18%) in RPBE. On average rev-vdW-DF2 put the 7 from the gas 0.56 eV (77%) too low, the 5 splittings on the surface 0.29 eV (31%) too low and the 3 recombinations 0.28 eV (22%) too high. In rev-vdW-DF2, 29 differences between them of over 0.2 eV (0.87 on average) were 58% off, and 86% had the right sign. So rev-vdW-DF2 missed our pass mark (0.2 eV and 25%, with differences under 50% off and 85% right in sign). RPBE met it. Trends between faces are barely tested. No measured case had a halogen, a precursor or a large ligand, or was on Mo or a silicide.", "In all 26 whole reactions that were checked against tabulated enthalpies (of metal halides, carbonyls and RuO₄), all four methods put the way from the gaseous precursor to the film too far uphill, by a mean 1.6 to 1.9 eV a molecule (47% to 57% of the mean size). Their spread doesn't show this error, and how it's shared among the steps is unknown.", "A random 162 steps were searched again on PET-MAD alone, about three times as hard and from another seed. In rev-vdW-DF2 its top was over 0.1 eV lower (about 14% of a typical barrier) in 24, and that much higher in 11. Only 10 of the lower ones were converged saddles that lead to the products, and those were at most 0.5 eV lower.", "As a test of the program alone, VASP made r²SCAN+rVV10 single points on the same structures for 1099 steps of smaller fragments without spin. Its barriers differed from our DFT code's by a mean 0.004 eV (0.6% of their mean size), and by at most 0.03."], "outcome": "The top is a saddle that was converged on DFT's forces, with a negative curvature along its mode. DFT relaxations from its two sides gave the structures before and after it. Those could stop at 0.05 eV/Å, so either may be a shelf and no true minimum. It's the highest point of a path of several stages, not all of which DFT followed.", "top_above_the_reactants_eV": {"rev-vdW-DF2": 0.69, "r²SCAN+rVV10": 0.74, "optB88-vdW": 0.72, "RPBE": 0.73, "range": "0.05 eV, 7% of their mean size (0.05 eV without RPBE)"}, "reaction_energy_eV": {"rev-vdW-DF2": -0.58, "r²SCAN+rVV10": -0.42, "optB88-vdW": -0.64, "RPBE": -0.69, "range": "0.27 eV, 46% of their mean size (0.22 eV without RPBE)", "signs": "agree"}, "rates": {"about": "By transition-state theory, at kT/h over the highest in free energy of the top and the two sides, with no tunnelling, diffusion or count of equivalent paths. Where two fragments meet, a constant is per site, and is to be multiplied by both coverages. The adsorbate's atoms vibrate harmonically on a rigid slab, with imaginary modes and those under 50 cm⁻¹ raised to that, which understates the entropy of what is loosely bound.", "°C": [200, 300, 400], "forward": {"rev-vdW-DF2_zero_point_change_to_the_top_eV": -0.03, "rev-vdW-DF2_prefactor_over_the_top_at_300_°C_per_s": "6.6e+12", "log10_rate_constant_per_s": {"rev-vdW-DF2": [5.7, 7.0, 7.9], "r²SCAN+rVV10": [5.2, 6.6, 7.6], "optB88-vdW": [5.5, 6.8, 7.7], "RPBE": [5.3, 6.7, 7.6], "range": [0.5, 0.4, 0.3], "range_without_RPBE": [0.5, 0.4, 0.3]}}, "backward": {"rev-vdW-DF2_zero_point_change_to_the_top_eV": -0.17, "rev-vdW-DF2_prefactor_over_the_top_at_300_°C_per_s": "2.4e+11", "log10_rate_constant_per_s": {"rev-vdW-DF2": [-0.4, 1.7, 3.2], "r²SCAN+rVV10": [0.7, 2.6, 3.9], "optB88-vdW": [-1.4, 0.9, 2.5], "RPBE": [-2.0, 0.4, 2.0], "range": [2.7, 2.2, 1.9], "range_without_RPBE": [2.1, 1.7, 1.4]}}}, "in_rev-vdW-DF2": {"apart": {"Cu(C2H5)*": "Cu to 3 Cu", "H*": "H to 3 Cu", "Cu*": "Cu to 3 Cu", "C2H6*": "no bond to the slab"}, "along_the_path": {"before": {"eV_against_the_top_on_the_structures_mesh": -0.68, "parting_Cu1–C2_Å": 1.93, "forming_C2–H9_Å": 3.67, "bonded": "Cu to 3 Cu; H to 2 Cu"}, "top": {"eV_against_the_top_on_the_structures_mesh": 0.0, "parting_Cu1–C2_Å": 2.0, "forming_C2–H9_Å": 1.91, "bonded": "Cu to 3 Cu; H to 1 Cu"}, "after": {"eV_against_the_top_on_the_structures_mesh": -1.32, "parting_Cu1–C2_Å": 2.4, "forming_C2–H9_Å": 1.12, "bonded": "Cu to 3 Cu"}}, "at_the_top": {"bonds_to_the_slab_Å": {"Cu1–Cu(s)": [2.42, 2.42, 2.44], "H9–Cu(s)": [1.77]}, "own_bonds_Å": {"Cu1–C2": 2.0, "C2–H3": 1.11, "C2–H4": 1.1, "C2–C5": 1.51, "C5–H6": 1.1, "C5–H7": 1.1, "C5–H8": 1.1, "Cu1–H9": 1.55}, "bader_charge_e": 0.13, "bader_charges_e": {"Cu1": 0.28, "C2": -0.17, "H3": 0.01, "H4": 0.02, "C5": 0.03, "H6": 0.0, "H7": 0.01, "H8": -0.0, "H9": -0.05}, "work_function_eV": {"clean": 5.02, "with_it": 4.36}, "d_band_centre_of_the_bonded_atoms_when_clean_eV": -2.44, "largest_move_of_a_slab_atom_Å": 0.06, "wavenumbers_cm-1": "577i 33 51 73 80 116 145 190 244 385 434 675 846 926 1005 1086 1187 1357 1394 1431 1434 1510 2888 2911 2966 2996 3029", "structure_Å": "Cu1 0.00 0.00 1.90; C2 0.60 -0.85 3.60; H3 0.05 -0.07 4.16; H4 1.66 -0.78 3.85; C5 0.02 -2.24 3.75; H6 0.55 -2.97 3.12; H7 0.11 -2.59 4.80; H8 -1.05 -2.28 3.48; H9 1.29 -0.85 1.82; Cu(s) 1.39 -0.80 0.05; Cu(s) 0.07 1.47 -0.03; Cu(s) -1.23 -0.78 -0.04"}}, "run_times": ["a search for a fragment's poses with the learned potential PET-MAD (72 atoms): 404 s on 16 vCPUs (AMD EPYC).", "a search for a step's saddles with the learned potential PET-MAD (73 atoms): 5,364 s on 16 vCPUs (Intel Xeon).", "rev-vdW-DF2 search for a saddle and its ends in our DFT code, with the learned potential PET-MAD choosing the steps (73 atoms): 577 s on 16 vCPUs (Intel Xeon).", "rev-vdW-DF2 relaxation of a slab in our DFT code (64 atoms): 33 s on 16 vCPUs (AMD EPYC).", "rev-vdW-DF2 single point on a slab in our DFT code, with a search for lower electronic states, 3 runs (64 to 73 atoms): 22 to 447 s each on 16 vCPUs (AMD EPYC).", "r²SCAN+rVV10 single point on a slab in our DFT code, with a search for lower electronic states, 2 runs (64 to 73 atoms): 210 to 433 s each on 16 vCPUs (AMD EPYC, Intel Xeon).", "optB88-vdW single point on a slab in our DFT code, with a search for lower electronic states, 2 runs (64 to 73 atoms): 73 to 80 s each on 16 vCPUs (AMD EPYC, Intel Xeon).", "RPBE single point on a slab in our DFT code, with a search for lower electronic states, 2 runs (64 to 73 atoms): 50 to 65 s each on 16 vCPUs (AMD EPYC).", "searches for saddles and their ends with a learned potential, and not DFT (73 atoms): 22 s on one shared H100.", "rev-vdW-DF2 force constants of an adsorbate by finite differences in our DFT code, 2 runs (73 atoms): 341 to 603 s each on 16 vCPUs (AMD EPYC)."]}